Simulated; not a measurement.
{"formula": "PbTiO3", "space_group": "C2/c", "property": "point defect", "of": {"defect": "Ti on Pb's site"}, "method": {"name": "DD-RSH-CAM supercell at one k-point, with the atoms held where r²SCAN left them after a search in PBEsol, and corrected for its size", "program": "VASP 6.6.1, with our DFT code for the band gap and the permittivities, and pydefect 0.10.1 for the correction"}, "notes": ["Charges from +2 to −2 were calculated, in a supercell of 60 atoms whose images lie 9.5 Å apart. There, at one mean-value k-point, away from Γ, VASP relaxed 15 defect structures with PBEsol, and then, with r²SCAN, the best at each charge that the defect held. A relaxation stops, often at its first step in the second functional, once it is predicted to gain under 4 meV more in the first or 8 meV in the second, and that gain is counted. One that runs out of steps may have up to 50 meV left. The size correction (after Kumagai and Oba) uses a static permittivity of 22 to 56 by axis.", "VASP then ran DD-RSH-CAM on five of the defect's structures and on the perfect cell, with the atoms held. Those are the states that were stable in r²SCAN or might become so, with any other spin that lay lowest in PBEsol but that neither of the two could hold, and the hybrid hasn't tested any other charge. The valence-band top is the perfect cell's highest level, moved by r²SCAN's step from its k-point to the true top, and the gap of 4.7 eV is DD-RSH-CAM's by our DFT code. These values leave out spin–orbit coupling, which narrows the ground state's gap by 0.09 eV. DD-RSH-CAM's share of exact exchange falls from 100% at short range to 20% at long range, which is the inverse of the crystal's electronic permittivity, and is half way between at 0.4 Å. Where a band edge is made of d levels whose shell isn't full, DD-RSH-CAM's gap can be far too wide: by 1 to 3 eV in the monoxides from MnO to NiO (Liu et al., 2020, J. Phys.: Condens. Matter 32, 015502). In our tests it is 0.7 eV too wide in TiO₂, whose shell is empty, and in LiCoO₂, whose cobalt has no moment, it is 6.5 eV where HSE06 gives 4.2.", "Where Ti has a partly filled d or f shell, its levels are less sure, since its structures and spins come from semilocal functionals, and a hybrid too can misplace such a shell.", "Each charge's spin was chosen at a k-point that splits degenerate levels, and in PBEsol unless another came close there, so a higher one may be the true one. Only the nearest neighbours are listed, so longer bonds may be left out.", "The remaining notes are on the crystal's structure and ground state.", "In a wide-gap oxide of Ti, V, Nb, Ta, Mo or W, the gap in r²SCAN is typically 0 to 15% below the measured edge of absorption, by our tests."], "caution": "Some of these results are doubtful; see the notes after them.", "structure": {"cell": {"a": 10.282, "b": 11.968, "c": 5.163, "beta": 88.39}, "sites": [["Pb", "8f", 0.1973, 0.1523, 0.2499], ["Ti", "4e", 0, 0.4304, 0.25], ["Ti", "4e", 0, 0.6977, 0.25], ["O", "8f", 0.0962, 0.4388, 0.9158], ["O", "8f", 0.102, 0.323, 0.4198], ["O", "8f", 0.1381, 0.2159, 0.8516]], "relaxed_in": "r²SCAN", "starting_structure": "a calculated one from the Alexandria database"}, "values": {"host_band_gap_eV": 4.75, "stable_charges": [2, 1, 0, -1], "transition_levels": [{"charges": "+2/+1", "above_valence_band_eV": 2.95, "below_conduction_band_eV": 1.79}, {"charges": "+1/0", "above_valence_band_eV": 3.44, "below_conduction_band_eV": 1.31}, {"charges": "0/-1", "above_valence_band_eV": 3.57, "below_conduction_band_eV": 1.18}]}, "ground_state": {"method": "r²SCAN", "program": "our DFT code", "energy_above_hull_meV_per_atom": 44, "magnetic_order": "none"}, "notes_on_the_results": {"notes": ["As the Fermi level rises through the gap, the defect's charge goes from +2 to +1, then 0, then −1. (+2/+1) lies 2.95 eV above the valence-band top and 1.79 eV below the conduction-band bottom. (+1/0) lies 3.44 eV above the valence-band top and 1.31 eV below the conduction-band bottom. (0/−1) lies 3.57 eV above the valence-band top and 1.18 eV below the conduction-band bottom.", "Counting from the valence-band top, the study from r²SCAN's energies, in HSE06's gap of 3.9 eV, has (+2/+1) at 2.99 eV; (+1/0) at 3.25 eV; (0/−1) at 3.45 eV. That puts (+2/+1) 0.86 eV, (+1/0) 0.60 eV and (0/−1) 0.40 eV below HSE06's conduction-band bottom.", "At a charge of +2, it has 5 O at 1.78 to 2.34 Å, where Pb had 5 O at 2.29 to 2.73 Å, and lies 0.9 Å off the site. At a charge of +1, with one unpaired electron and 94% of the atoms' spin on one Ti, it has 5 O at 1.87 to 2.25 Å, where Pb had 5 O at 2.29 to 2.73 Å, and lies 0.9 Å off the site. At a charge of 0, with two unpaired electrons and 95% of the atoms' spin on two Ti, it has 5 O at 1.93 to 2.27 Å, where Pb had 5 O at 2.29 to 2.73 Å, and lies 0.8 Å off the site. At a charge of −1, with one unpaired electron and 97% of the atoms' spin on three Ti, it has 5 O at 1.91 to 2.17 Å, where Pb had 5 O at 2.29 to 2.73 Å, and lies 0.8 Å off the site.", "At a charge of −1, DD-RSH-CAM leaves a force of 2.0 eV/Å, net of any in the perfect cell, on an atom, so that state might gain up to some tenths of an eV by relaxing.", "In r²SCAN another spin lay about as low at a charge of 0. The hybrid may not have been run with that spin, so such a charge may be more stable than it seems here.", "The charge 0 is stable by only 0.06 eV, which is within this method's error, so it may not be stable at all. In the study in r²SCAN, the last electron at a charge of −1 is bound hardly more deeply, if at all, than one that traps itself in the perfect crystal, which gains 0.45 eV with its self-interaction avoided. So it may belong or pass to the host, and that charge may not be stable.", "The remaining notes are on the crystal's structure and ground state.", "The crystal's relaxation moved far from the starting structure.", "The crystal lies 44 meV per atom above another structure of this formula, a measured one (COD 2107521) in space group P4mm."], "on_the_method": {"known_error": "This sort of defect wasn't checked systematically, but donors' levels deeper than 0.1 eV were 0.4 eV from measured ones on average, and anion vacancies' 0.2 eV."}}, "run_times": {"this_property": ["Our DFT code, r²SCAN DFPT permittivity and Born charges with their ground state (20 atoms, 30 k-points, further k-points of its own for the field's response): 13 s on 16 vCPUs (AMD EPYC).", "Our DFT code, RPA@r²SCAN dielectric matrix at one q-point with its ground state (20 atoms, 2 k-points, 1,324 empty bands, 150 eV screening cutoff): 49 s on 16 vCPUs (Intel Xeon).", "Our DFT code, DD-RSH-CAM single point (20 atoms, 16 k-points): 73 s on 16 vCPUs (Intel Xeon).", "Our DFT code, DD-RSH-CAM's screened stand-in single point with band energies (20 atoms, 16 k-points, bands at 3 k-points): 3.1 min on 16 vCPUs (Intel Xeon).", "Our DFT code, r²SCAN single point (20 atoms, 30 k-points): 6 s on 4 vCPUs (AMD EPYC).", "Our DFT code, HSE06 single point with band energies (20 atoms, 16 k-points, bands at 3 k-points): 80 s on 16 vCPUs (Intel Xeon).", "Our DFT code, r²SCAN single point with band energies (20 atoms, 54 k-points, bands at 4 k-points): 16 s on 4 vCPUs (Intel Xeon).", "Our DFT code, r²SCAN DFPT Γ-point phonons, permittivity and Born charges with their ground state (20 atoms, 30 k-points, further k-points of its own for the field's response): 29 s on 16 vCPUs (AMD EPYC).", "pydefect, finite-size charge corrections, 18 runs: 1 to 3 s each on 4 vCPUs, summing to 38 s.", "Its runs, timed or not, include those on the perfect crystal, and the semilocal search for the defect's structures."]}}